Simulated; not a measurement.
{"formula": "Ag14AuSn", "space_group": "Amm2", "property": "plasma frequency and Fermi velocity", "method": {"name": "r²SCAN", "program": "The DFT code and BoltzTraP2 26.3.1", "known_error": "In our tests on 28 metals, its plasma frequencies missed the measured ones by 13% in the median and were mostly too high, most of all in the magnets Fe and FeSn, at 1.7 and 2.6 times the measured."}, "notes": ["BoltzTraP2 interpolated the bands from 2288 irreducible k-points. The sums over the Fermi surface are at 300 K, without spin–orbit coupling. The plasma frequency is Drude's, unscreened. All electrons are taken to have one mean free path λ, which isn't calculated. Correlations that make electrons heavier are left out."], "structure": {"cell": {"a": 9.588, "b": 5.84, "c": 10.095}, "sites": [["Ag", "2a", 0, 0, -0.0004], ["Ag", "2a", 0, 0, 0.5], ["Ag", "4c", 0.2452, 0, 0.1652], ["Ag", "4c", 0.248, 0, 0.6666], ["Ag", "4d", 0, 0.2502, 0.2495], ["Ag", "4e", 0.5, 0.2495, 0.0817], ["Ag", "8f", 0.2454, 0.2486, 0.9173], ["Au", "2b", 0.5, 0, 0.8323], ["Sn", "2b", 0.5, 0, 0.3308]], "relaxed_in": "r²SCAN", "starting_structure": "a calculated one from the Alexandria database"}, "values": {"plasma_frequency_eV": 6.27, "rms_fermi_velocity_1e5_m_per_s": 9.71, "resistivity_times_mean_free_path_1e-16_ohm_m2": 13.3, "lowest_plasma_frequency_eV": 6.05, "highest_plasma_frequency_eV": 6.49, "resistivity_times_mean_free_path_along_best_axis_1e-16_ohm_m2": 12.5, "resistivity_times_mean_free_path_along_worst_axis_1e-16_ohm_m2": 14.1}, "ground_state": {"method": "r²SCAN", "program": "dft", "energy_above_hull_meV_per_atom": 13, "magnetic_order": "none"}, "notes_on_the_results": {"notes": ["The plasma frequency is 6.49 eV along b, 6.28 along a and 6.05 along c, with a root mean square of 6.27. On their own k-mesh, these sums have 0.28 states per eV and atom at the Fermi level.", "The resistivity times λ is 12.5 × 10⁻¹⁶ Ω m² along b, 13.3 along a and 14.1 along c, with a harmonic mean of 13.3."]}, "run_times": {"this_property": ["r²SCAN single point with band energies, 14 runs (16 atoms, 180 k-points): from 35 s (bands at 144 k-points) to 99 s (bands at 435 k-points) on 16 vCPUs, summing to 14 min.", "BoltzTraP2, band interpolation and Boltzmann transport, 5 runs (16 atoms, 5 bands): from 7 s (60 irreducible k-points) to 34 s (2,288 irreducible k-points) on 4 vCPUs (Intel Xeon), summing to 79 s.", "Together these used 3.7 vCPU-hours."]}}